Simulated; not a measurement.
{"formula": "BaPtCl6", "space_group": "C2/c", "property": "point defect", "of": {"defect": "K on Ba's site"}, "method": {"name": "HSE06 supercell at one k-point, with the atoms held where r²SCAN+rVV10 left them after a search in PBEsol, and corrected for its size", "program": "VASP 6.6.1, with our DFT code for the band gap and the permittivities, and pydefect 0.10.1 for the correction", "known_error": "Only two deep acceptors' levels were checked, which were 0.06 and 0.13 eV deeper than measured; it binds localised holes less deeply than our study in r²SCAN, by up to 2 eV in the widest gaps."}, "notes": ["Charges from +1 to −1 were calculated, in a supercell of 48 atoms whose images lie 9.6 Å apart. There, at one mean-value k-point, away from Γ, VASP relaxed nine defect structures with PBEsol, and then, with r²SCAN+rVV10, the best at each charge that the defect held. A relaxation stops, often at its first step in the second functional, once it is predicted to gain under 4 meV more in the first or 8 meV in the second, and that gain is counted. One that runs out of steps may have up to 50 meV left. The size correction (after Kumagai and Oba) uses a static permittivity of 5.9 to 6.4 by axis.", "Only the nearest neighbours are listed, so longer bonds may be left out.", "In such a compound of Pt, HSE06's gap may be too wide as well as too narrow, and the levels' depths err with it.", "The remaining notes are on the crystal's structure and ground state.", "In our tests on compounds of Rh, Ir, Pd, Pt or Au with oxygen or a halogen, the gap in r²SCAN+rVV10 was typically 30 to 50% narrower than HSE06's, which may itself be too wide."], "caution": "Some of these results are doubtful; see the notes after them.", "values": {"host_band_gap_eV": 3.1, "stable_charges": [0, -1], "further_charges_may_be_stable": true, "transition_levels": [{"charges": "0/-1", "above_valence_band_eV": null, "below_conduction_band_eV": null}]}, "structure": {"cell": {"a": 9.588, "b": 8.689, "c": 10.304, "beta": 91.22}, "sites": [["Ba", "4e", 0, 0.5278, 0.25], ["Pt", "4c", 0.25, 0.25, 0], ["Cl", "8f", 0.0179, 0.1943, 0.9463], ["Cl", "8f", 0.1977, 0.4883, 0.5032], ["Cl", "8f", 0.2023, 0.2273, 0.2206]], "relaxed_in": "r²SCAN+rVV10", "starting_structure": "a guess, made by putting other elements into another crystal's structure, and relaxing or resizing it with learned potentials"}, "ground_state": {"method": "r²SCAN+rVV10", "program": "our DFT code", "energy_above_hull_meV_per_atom": 0, "magnetic_order": "none"}, "notes_on_the_results": {"notes": ["VASP then ran HSE06 on two of the defect's structures and on the perfect cell, with the atoms held. Those are the states that were stable in r²SCAN or might become so, and the hybrid hasn't tested any other charge. The valence-band top is the perfect cell's highest level, moved by r²SCAN's step from its k-point to the true top, and the gap of 3.1 eV is HSE06's by our DFT code. These values leave out spin–orbit coupling, which narrows the ground state's gap by 0.04 eV.", "As the Fermi level rises through the gap, the defect's charge goes from 0 to −1. (0/−1) isn't settled: at a charge of 0, the study in r²SCAN, with self-interaction taken out, traps its hole, and the hybrid binds it less than that study does, and by under 0.6 eV if at all, on a structure from that study. It isn't known whether the defect can turn positive.", "Counting from the valence-band top, the study from r²SCAN+rVV10's energies, in the same gap, has (0/−1) at 0.97 eV. That study's energy at a charge of 0 isn't plain r²SCAN's, whose self-interaction tends to spread a carrier. The trapped hole's energy is taken from its orbital, as calculated in the same structure without that carrier.", "At a charge of −1, it has 10 Cl at 3.20 to 3.38 Å, where Ba had 10 Cl at 3.15 to 3.35 Å.", "With self-interaction taken out, the study in r²SCAN traps a hole 0.97 eV from the valence-band top, at a charge of 0. Methods can differ by half an eV or more on such a carrier, even on one structure.", "These further numbers aren't settled. A state at a charge of 0 isn't counted, since a carrier is bound less than in r²SCAN with its self-interaction taken out. If it is counted, then by HSE06's own states, at 0 and −1, (0/−1) lies 0.57 eV above the valence-band top.", "No starting structure put a second hole into the first one's distortion, so a state with two may lie lower than any here, which would deepen its level or add one.", "The remaining notes are on the crystal's structure and ground state.", "An estimate puts this formula's other structure higher. It rests on a stored DFT result in our DFT code's r²SCAN+D3, shifted by a fit to the scale of our DFT code's r²SCAN+rVV10. Only the shift depends on a structure that a learned potential relaxed."]}, "run_times": {"this_property": ["Our DFT code, r²SCAN single point (16 atoms, 24 k-points): 9 s on 4 vCPUs (Intel Xeon).", "Our DFT code, r²SCAN single point (16 atoms, 96 k-points): 14 s on 16 vCPUs (Intel Xeon).", "Our DFT code, r²SCAN single point with band energies (16 atoms, 24 k-points, bands at 42 k-points): 14 s on 16 vCPUs (Intel Xeon).", "Our DFT code, r²SCAN single point with band energies, 2 runs (16 atoms): 16 s (24 k-points, bands at 5 k-points) and 18 s (48 k-points, bands at 4 k-points) on 4 vCPUs (Intel Xeon).", "Our DFT code, HSE06 single point with band energies (16 atoms, 30 k-points, bands at 1 k-point): 2.7 min on 16 vCPUs (Intel Xeon).", "Our DFT code, r²SCAN DFPT Γ-point phonons, permittivity and Born charges with their ground state (16 atoms, 36 k-points, further k-points of its own for the field's response): 1.7 min on 16 vCPUs (Intel Xeon).", "pydefect, finite-size charge corrections, 21 runs: 2 to 4 s each on 4 vCPUs (AMD EPYC), summing to 52 s.", "Its runs, timed or not, include those on the perfect crystal, and the semilocal search for the defect's structures."]}}